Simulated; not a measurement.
{"material": "amorphous SiO₂/largely crystalline HfO₂ with an oxide layer of 75% Nd and 25% Dy", "family": "dipole layers between amorphous silica and largely crystalline hafnia", "design": {"dopant": "Dy", "codopant": "Nd", "share": 75}, "added_cations_1e14_per_cm2": {"Dy": 1.81, "Nd": 5.44}, "method": "Learned potentials made this structure. NEP89 quenched the two films, and PET-MAD relaxed them, and then, with every mass set to 25 u, melted the middle of the stack at 5000 K, held it at 3200 K for 4.5 ps, cooled it to 1400 K in 9 ps and then to 100 K, and relaxed it. r²SCAN in our DFT code at 500 eV (PAW, Γ point, dipole correction) then relaxed it for up to 12 steps, towards 0.12 eV/Å. Atoms tagged 0 stayed where the potentials put them, and those tagged 2 moved as one body. The undoped stacks' and crystalline oxides' values were calculated beforehand in our DFT code, with the same PAW files. A threshold shift is the vacuum step of a blank, which is the same stack with a layer of HfO₂, less this stack's. The learned potential is poor for open 4f shells, so it melted Y in place of Dy, and only the DFT relaxation tells the two apart. There Dy is trivalent, with its 4f electrons held in the core, so their levels are left out of the gap. The learned potential is poor for open 4f shells, so it melted La in place of Nd, and only the DFT relaxation tells the two apart. There Nd is trivalent, with its 4f electrons held in the core, so their levels are left out of the gap.", "check_against_measurements": "This method missed its check: for six elements, differences between mean shifts were 0.32 V off, where 0.25 was allowed and predicting no change gives 0.44. That supports a large change's direction, and not its size. The other quantities are unchecked. Measured with Dy alone, in other stacks: about −0.25 V from a 1 nm cap, of which an unknown share reached the interface (Van Elshocht et al., Journal of Vacuum Science and Technology B 27, 209, 2009). No measured shift was compared for Nd.", "limits": "There is no silicon channel, gate metal or fixed charge, and the layer was put at the interface by hand. The potentials have no explicit long-range electrostatics. PET-MAD's energies favour large dipoles more than r²SCAN's do, so it probably exaggerates differences between layers. The slab's free faces can set its gap. The melt's height is fixed by an assumed volume for each oxide, which the added thickness mostly repeats.", "note": "This is one small glass. Its step scatters from glass to glass by 0.6 to 1.2 V, depending on the layer, so only the mean of many is a prediction. A state's shares are as our DFT code divides it among the atoms, and another division would give other shares.", "caution": "Some of these results are doubtful; see the notes after them.", "zero_of_the_shifts": "The blank only adds HfO₂ to HfO₂, which should shift nothing, yet its vacuum step lies 0.26 ± 0.05 V from that of the stack with no layer, for an unknown cause. So the zero of these shifts is unsure by about that much, and those from the blank were mostly more negative than the measured ones.", "threshold_shift_of_all_cells_V": {"mean": -0.584, "standard_error": 0.072, "cells": 128, "mean_from_the_stack_with_no_layer": -0.319}, "r2SCAN": {"vacuum_step_hafnia_less_silica_eV": -1.62, "slab_gap_eV": 3.838, "highest_filled_state_shares": {"O": 0.93, "Si": 0.03, "Hf": 0.02, "Nd": 0.01, "Dy": 0.0}, "lowest_empty_state_shares": {"O": 0.5, "Si": 0.01, "Hf": 0.24, "Nd": 0.23, "Dy": 0.02}, "threshold_shift_V": 0.012, "largest_force_left_eV_per_angstrom": 0.099, "dopants": {"Dy": {"effective_coordination_number": 5.55, "oxygen_bond_angstrom": 2.271, "share_of_its_oxygens_on_Si": 0.36, "share_of_its_oxygens_on_Hf": 0.64}, "Nd": {"effective_coordination_number": 5.55, "oxygen_bond_angstrom": 2.396, "share_of_its_oxygens_on_Si": 0.35, "share_of_its_oxygens_on_Hf": 0.65}}, "Si_O_Si_bridges": 42, "oxygens_on_one_Si": 12, "O_O_bonds": 0}, "structure_from_the_learned_potentials": {"cell_angstrom": [10.5, 10.5, 29.0], "elements": "O O O Si O Si O Si O O O Si Si O Si O Si O O Si O O O Si Si O O O Si Si O Si O Si O Si O Si O Si O O Si O Si O O O O Si O O O O O O O O O O Si O Si O Si O O O O O Si O Hf Hf O Hf O O O O O O Hf O Hf Hf O Hf O Hf O O O O O Hf Hf Hf O O Hf O Hf O O O O Hf Hf O O O Hf O O O Hf O O Hf O O O Hf O O O O O O Hf O Hf O O O Hf O O Hf O O Hf O O O O O Nd Dy O O Nd O O O O Nd Nd O O Nd Dy Nd", "tags": "11101001101000111110100100000011100101010110010010110101001111001000111022211212212212111122111211121212112121212212112221222121211121221212122111111111111111111111", "positions_angstrom": [[2.93, 5.67, 9.87], [6.604, 8.014, 12.098], [4.596, 0.665, 9.752], [3.048, 6.274, 8.36], [6.054, 6.321, 9.922], [3.704, 4.766, 5.895], [3.866, 1.414, 7.406], [3.524, 0.029, 10.766], [0.988, 9.731, 12.84], [5.513, 8.206, 5.28], [6.719, 5.042, 12.077], [8.765, 9.824, 6.213], [5.03, 0.634, 8.222], [2.208, 0.648, 5.456], [0.9, 9.251, 14.436], [4.474, 9.467, 11.615], [5.672, 7.444, 8.869], [9.731, 7.974, 12.1], [8.445, 1.481, 9.772], [8.962, 6.721, 6.404], [8.486, 7.767, 14.473], [8.94, 5.704, 7.684], [10.147, 10.12, 5.369], [3.553, 4.285, 13.695], [7.987, 1.631, 8.2], [7.657, 6.452, 5.434], [0.04, 3.918, 8.841], [5.44, 9.821, 7.331], [5.764, 9.775, 5.724], [8.961, 4.293, 8.48], [2.285, 9.321, 15.303], [6.069, 9.166, 11.175], [0.806, 1.354, 9.097], [3.611, 1.467, 5.805], [2.461, 5.691, 5.292], [9.665, 7.19, 13.533], [8.666, 0.412, 7.403], [8.086, 1.075, 11.307], [1.766, 6.825, 7.539], [1.08, 10.266, 9.046], [6.324, 6.992, 7.478], [7.88, 4.412, 9.729], [3.53, 4.246, 10.454], [6.371, 1.542, 8.272], [6.106, 6.777, 5.872], [6.799, 0.09, 11.406], [8.414, 3.063, 7.55], [5.112, 5.533, 5.469], [2.471, 9.844, 9.764], [1.471, 6.856, 5.93], [6.153, 8.817, 9.586], [0.077, 9.45, 10.08], [4.819, 0.511, 5.128], [2.365, 1.353, 14.913], [8.879, 8.308, 6.809], [5.125, 3.985, 10.141], [3.632, 4.993, 7.516], [3.628, 3.132, 5.483], [4.583, 3.104, 14.274], [0.334, 2.899, 11.251], [10.286, 9.433, 11.675], [4.038, 5.716, 14.244], [1.202, 9.896, 5.875], [1.726, 8.403, 5.395], [6.48, 4.884, 10.49], [1.096, 9.805, 7.479], [4.09, 7.516, 8.559], [7.354, 10.024, 5.396], [7.812, 2.256, 12.323], [2.519, 3.164, 9.775], [0.909, 2.856, 9.759], [10.402, 6.494, 5.662], [4.119, 9.382, 23.438], [9.375, 9.378, 23.45], [5.265, 0.629, 23.872], [3.9, 9.243, 19.853], [1.452, 4.046, 20.084], [0.339, 2.377, 22.053], [5.684, 9.484, 14.494], [5.591, 5.881, 22.052], [5.261, 4.132, 23.867], [10.159, 10.03, 15.131], [4.115, 5.879, 23.437], [8.121, 2.378, 21.867], [2.54, 7.902, 16.877], [1.456, 0.629, 22.335], [6.894, 4.227, 20.257], [0.692, 2.434, 18.97], [9.398, 6.347, 16.751], [7.306, 9.282, 19.662], [0.342, 9.379, 22.054], [8.116, 5.881, 21.866], [4.27, 0.562, 20.319], [2.23, 6.053, 17.632], [4.056, 4.509, 19.845], [1.451, 7.628, 22.331], [5.844, 9.504, 16.458], [3.767, 2.385, 19.87], [7.565, 2.946, 17.366], [2.825, 0.634, 23.81], [9.088, 8.566, 16.359], [0.018, 7.624, 23.865], [2.436, 5.844, 19.64], [5.261, 7.63, 23.868], [0.136, 3.415, 17.334], [7.031, 0.661, 20.244], [8.079, 0.63, 23.828], [5.645, 5.778, 19.749], [4.116, 2.379, 23.439], [5.464, 2.419, 18.815], [2.864, 5.876, 21.848], [8.795, 8.848, 18.522], [1.452, 4.127, 22.332], [2.87, 9.39, 21.85], [4.416, 8.021, 16.423], [5.596, 9.382, 22.058], [7.425, 2.475, 19.424], [7.066, 7.722, 16.561], [2.822, 4.131, 23.806], [9.373, 2.375, 23.449], [0.336, 5.876, 22.049], [1.468, 0.876, 20.182], [8.076, 7.63, 23.823], [6.707, 4.13, 22.349], [0.018, 4.126, 23.867], [4.641, 0.733, 16.377], [2.869, 2.377, 21.849], [7.813, 10.279, 16.536], [2.822, 7.631, 23.8], [6.718, 7.484, 20.265], [7.531, 5.833, 16.716], [6.972, 4.93, 15.107], [9.37, 5.876, 23.448], [0.676, 0.797, 17.5], [8.075, 4.129, 23.823], [8.125, 9.387, 21.867], [2.549, 0.716, 16.705], [0.022, 0.626, 23.87], [4.098, 7.15, 19.643], [6.711, 0.631, 22.352], [2.784, 9.474, 18.187], [5.595, 2.38, 22.059], [6.706, 7.63, 22.35], [2.798, 2.284, 18.084], [5.598, 9.366, 18.649], [9.365, 0.237, 11.951], [0.562, 7.631, 14.371], [5.986, 5.326, 17.872], [0.396, 9.487, 19.24], [8.133, 4.046, 13.374], [9.314, 1.79, 19.099], [9.702, 5.595, 13.525], [0.844, 2.009, 13.185], [2.963, 1.012, 11.906], [3.421, 4.209, 12.067], [1.542, 7.608, 20.18], [9.686, 2.927, 14.743], [5.885, 7.087, 13.93], [0.544, 4.893, 15.706], [2.032, 3.956, 14.21], [0.526, 8.414, 17.139], [5.333, 3.22, 16.648], [9.266, 1.679, 16.52], [4.471, 0.773, 13.726]]}, "structure_after_r2SCAN": {"cell_angstrom": [10.5, 10.5, 29.0], "elements": "O O O Si O Si O Si O O O Si Si O Si O Si O O Si O O O Si Si O O O Si Si O Si O Si O Si O Si O Si O O Si O Si O O O O Si O O O O O O O O O O Si O Si O Si O O O O O Si O Hf Hf O Hf O O O O O O Hf O Hf Hf O Hf O Hf O O O O O Hf Hf Hf O O Hf O Hf O O O O Hf Hf O O O Hf O O O Hf O O Hf O O O Hf O O O O O O Hf O Hf O O O Hf O O Hf O O Hf O O O O O Nd Dy O O Nd O O O O Nd Nd O O Nd Dy Nd", "tags": "11101001101000111110100100000011100101010110010010110101001111001000111022211212212212111122111211121212112121212212112221222121211121221212122111111111111111111111", "positions_angstrom": [[2.928, 5.652, 9.856], [6.521, 7.777, 12.007], [4.599, 0.609, 9.745], [3.048, 6.274, 8.36], [6.015, 6.226, 9.867], [3.704, 4.766, 5.895], [3.866, 1.414, 7.406], [3.522, -0.03, 10.738], [1.086, 9.577, 12.548], [5.513, 8.206, 5.28], [6.699, 4.925, 12.036], [8.765, 9.824, 6.213], [5.03, 0.634, 8.222], [2.208, 0.648, 5.456], [1.106, 9.03, 14.121], [4.443, 9.377, 11.582], [5.665, 7.398, 8.863], [9.801, 7.799, 11.846], [8.414, 1.409, 9.779], [8.962, 6.721, 6.404], [8.667, 7.494, 14.214], [8.94, 5.704, 7.684], [10.147, 10.12, 5.369], [3.649, 4.115, 13.627], [7.987, 1.631, 8.2], [7.657, 6.452, 5.434], [0.04, 3.918, 8.841], [5.44, 9.821, 7.331], [5.764, 9.775, 5.724], [8.961, 4.293, 8.48], [2.546, 9.028, 14.889], [6.039, 9.006, 11.176], [0.785, 1.358, 9.108], [3.611, 1.467, 5.805], [2.461, 5.691, 5.292], [9.844, 6.962, 13.248], [8.666, 0.412, 7.403], [8.063, 0.908, 11.286], [1.766, 6.825, 7.539], [1.056, 10.276, 9.014], [6.324, 6.992, 7.478], [7.897, 4.37, 9.743], [3.547, 4.227, 10.41], [6.371, 1.542, 8.272], [6.106, 6.777, 5.872], [6.792, -0.088, 11.425], [8.414, 3.063, 7.55], [5.112, 5.533, 5.469], [2.418, 9.831, 9.777], [1.471, 6.856, 5.93], [6.165, 8.752, 9.576], [-0.002, 9.404, 9.905], [4.819, 0.511, 5.128], [2.525, 1.048, 14.693], [8.879, 8.308, 6.809], [5.12, 3.899, 10.042], [3.632, 4.993, 7.516], [3.628, 3.132, 5.483], [4.711, 2.922, 14.102], [0.234, 2.865, 11.264], [10.291, 9.298, 11.498], [4.04, 5.508, 14.36], [1.202, 9.896, 5.875], [1.726, 8.403, 5.395], [6.452, 4.805, 10.446], [1.096, 9.805, 7.479], [4.09, 7.516, 8.559], [7.354, 10.024, 5.396], [7.715, 2.046, 12.327], [2.476, 3.147, 9.835], [0.864, 2.854, 9.791], [10.402, 6.494, 5.662], [4.312, 9.0, 23.044], [9.568, 8.995, 23.056], [5.458, 0.247, 23.478], [4.15, 8.88, 19.444], [1.633, 3.696, 19.73], [0.532, 1.995, 21.659], [5.879, 9.274, 14.234], [5.784, 5.499, 21.659], [5.454, 3.749, 23.473], [10.382, 9.803, 14.857], [4.308, 5.496, 23.043], [8.314, 1.995, 21.473], [2.806, 7.507, 16.349], [1.649, 0.247, 21.941], [7.079, 3.86, 19.87], [0.863, 2.056, 18.669], [9.617, 6.063, 16.464], [7.574, 8.917, 19.298], [0.535, 8.996, 21.661], [8.31, 5.498, 21.472], [4.471, 0.192, 19.969], [2.412, 5.698, 17.214], [4.244, 4.141, 19.456], [1.644, 7.245, 21.937], [6.095, 9.302, 16.157], [3.986, 2.017, 19.506], [7.754, 2.637, 17.002], [3.018, 0.251, 23.417], [9.343, 8.268, 16.056], [0.211, 7.241, 23.471], [2.613, 5.472, 19.217], [5.454, 7.247, 23.474], [0.337, 3.069, 17.058], [7.236, 0.284, 19.863], [8.272, 0.247, 23.434], [5.815, 5.423, 19.398], [4.309, 1.996, 23.046], [5.66, 2.038, 18.45], [3.057, 5.493, 21.454], [9.106, 8.5, 18.215], [1.646, 3.745, 21.939], [3.063, 9.008, 21.456], [4.694, 7.763, 16.066], [5.789, 9.0, 21.664], [7.604, 2.109, 19.042], [7.273, 7.436, 16.285], [3.015, 3.748, 23.412], [9.566, 1.992, 23.056], [0.529, 5.494, 21.656], [1.653, 0.46, 19.823], [8.269, 7.247, 23.429], [6.9, 3.747, 21.955], [0.211, 3.744, 23.474], [4.869, 0.511, 16.074], [3.062, 1.994, 21.455], [8.058, 9.977, 16.304], [3.015, 7.249, 23.406], [6.932, 7.117, 19.866], [7.747, 5.564, 16.461], [7.169, 4.732, 14.833], [9.564, 5.493, 23.055], [0.884, 0.434, 17.206], [8.268, 3.746, 23.429], [8.318, 9.004, 21.473], [2.769, 0.37, 16.449], [0.216, 0.244, 23.476], [4.279, 6.78, 19.289], [6.904, 0.248, 21.958], [3.012, 9.062, 17.789], [5.788, 1.997, 21.665], [6.899, 7.248, 21.956], [2.971, 1.943, 17.777], [5.837, 9.015, 18.317], [9.371, 0.078, 11.891], [0.753, 7.422, 14.032], [6.147, 5.0, 17.52], [0.714, 9.066, 18.834], [8.334, 3.896, 13.072], [9.483, 1.427, 18.716], [9.946, 5.377, 13.228], [0.983, 1.764, 13.045], [3.026, 0.987, 11.875], [3.565, 4.294, 12.017], [1.7, 7.193, 19.8], [9.848, 2.722, 14.488], [5.977, 6.822, 13.878], [0.65, 4.574, 15.455], [2.14, 3.636, 14.025], [0.808, 8.082, 16.731], [5.56, 2.993, 16.337], [9.48, 1.365, 16.223], [4.62, 0.6, 13.57]]}, "notes_on_the_results": {"known_limit": "Where our DFT code holds a lanthanide's 4f shell in the core, it uses pslibrary's PAW files with an added f projector. That projector was set by agreement with VASP, so a repeat in VASP isn't wholly independent. "}, "run_times": ["melt and quench of 2 cells with the learned potential PET-MAD, 64 runs (164 atoms): 2,217 to 6,336 s each on 4 vCPUs (AMD EPYC, Intel Xeon).", "r²SCAN relaxation in our DFT code, 128 runs (164 atoms): 153 to 1,060 s each on 16 vCPUs (AMD EPYC, Intel Xeon).", "HSE06 single point in our DFT code, 4 runs (164 atoms): 430 to 1,171 s each on 16 vCPUs (AMD EPYC, Intel Xeon)."]}